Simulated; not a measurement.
{"series": "Core levels after a step on bare Mo(110): TiL₄ dissociates at its bond to L", "what_changes": "the ligand L", "about": "These values are gathered from the members' own records, and the series may have further members that aren't given here. A pair of members is compared in the methods that have both. The methods disagree on it if two put it in opposite orders, each by more than any stated margin, and it's otherwise too close to tell if one is within that margin. Signs are counted likewise. A percentage is null where the mean size is within the margin. Agreement between methods doesn't show that they're right.", "quantities": [{"quantity": "Ti 2p3/2 binding energy from the Fermi level, in eV", "methods_and_checks": ["Plane-wave PAW DFT in VASP 6.6.1, as the difference of total energies with and without a core hole, corrected on a surface for the hole's periodic images. Each functional takes the same structure, which r²SCAN+rVV10 in our DFT code relaxed, mostly from a learned potential's proposal. Each element's binding energies are tied to one measured line, so the functionals' agreement on their size shows little, and it's their changes between members that test them. The runs have a frozen core, and on our test molecules r²SCAN's 2p shifts of Al, Si, P and S were on average 6 to 7% larger than all-electron PySCF's, by up to 0.6 eV, and some metals' were off by as large a share or more. A small shift whose initial- and final-state parts nearly cancel can be off by a larger one. A member with unlike atoms of an element gives the sort that its note names. Unless the quantity names an element, that atom can be of another element from one member to the next, as the one that binds comes first. Outside metals each face has its own zero, its vacuum level, so a change of binding energy between faces includes that of their potentials, and spectra wouldn't show it as it stands. Members can differ in their site and coverage, and their own records have the known errors."], "members": [{"member": "Cl", "note": "2p3/2 of Ti in Cl3Ti, bonded to 3 Cl, and to 3 Mo of the surface; its own record has a doubt; its sort is unchecked against measurements. The runs have no spin, and for such a Ti cases with and without spin compare poorly.", "RPBE": 454.11, "PBEsol": 454.11}, {"member": "NMe₂", "note": "2p3/2 of Ti in C6H18N3Ti, bonded to 3 N, and to 2 Mo of the surface; its own record has a doubt; its sort is unchecked against measurements. The runs have no spin, and for such a Ti cases with and without spin compare poorly.", "RPBE": 454.39, "PBEsol": 454.36}]}, {"quantity": "shift from the substrate's own line, of a surface atom that the species has changed, in eV", "methods_and_checks": ["Plane-wave PAW DFT in VASP 6.6.1, as the difference of total energies with and without a core hole, corrected on a surface for the hole's periodic images. Each functional takes the same structure, which r²SCAN+rVV10 in our DFT code relaxed, mostly from a learned potential's proposal. Each element's binding energies are tied to one measured line, so the functionals' agreement on their size shows little, and it's their changes between members that test them. The runs have a frozen core, and on our test molecules r²SCAN's 2p shifts of Al, Si, P and S were on average 6 to 7% larger than all-electron PySCF's, by up to 0.6 eV, and some metals' were off by as large a share or more. A small shift whose initial- and final-state parts nearly cancel can be off by a larger one. A member with unlike atoms of an element gives the sort that its note names. Unless the quantity names an element, that atom can be of another element from one member to the next, as the one that binds comes first. Outside metals each face has its own zero, its vacuum level, so a change of binding energy between faces includes that of their potentials, and spectra wouldn't show it as it stands. Members can differ in their site and coverage, and their own records have the known errors."], "members": [{"member": "Cl", "note": "3d5/2 of surface Mo bonded to 10 Mo, and to Cl of the species; its sort is unchecked against measurements", "r²SCAN": -0.15, "RPBE": -0.17, "PBEsol": -0.16}, {"member": "NMe₂", "note": "3d5/2 of surface Mo bonded to 10 Mo, and to N of the species; its sort is unchecked against measurements", "r²SCAN": -0.14, "RPBE": -0.16, "PBEsol": -0.15}], "agreement": {"margin": 0.1, "all methods": {"on_each_member's_sign": {"agree": 2, "disagree": 0}, "on_each_pair's_order": {"agree": 0, "disagree": 0, "too_close_to_tell": 1}}, "RPBE against r²SCAN": {"on_each_member's_sign": {"agree": 2, "disagree": 0}, "on_each_pair's_order": {"agree": 0, "disagree": 0, "too_close_to_tell": 1}, "mean_difference": -0.02, "mean_absolute_difference_as_percent_of_the_mean_size": 13.8, "mean_absolute_difference_in_changes_between_members_as_percent_of_their_mean_size": null}, "PBEsol against r²SCAN": {"on_each_member's_sign": {"agree": 2, "disagree": 0}, "on_each_pair's_order": {"agree": 0, "disagree": 0, "too_close_to_tell": 1}, "mean_difference": -0.01, "mean_absolute_difference_as_percent_of_the_mean_size": 6.9, "mean_absolute_difference_in_changes_between_members_as_percent_of_their_mean_size": null}}}]}